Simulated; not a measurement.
{"formula": "Ru4Al3Ge", "space_group": "Pmmm", "property": "plasma frequency and Fermi velocity", "method": {"name": "r²SCAN", "program": "The DFT code and BoltzTraP2 26.3.1", "known_error": "In our tests on 28 metals, its plasma frequencies missed the measured ones by 13% in the median and were mostly too high, most of all in the magnets Fe and FeSn, at 1.7 and 2.6 times the measured."}, "notes": ["The sums over the Fermi surface are at 300 K, without spin–orbit coupling. The plasma frequency is Drude's, unscreened. All electrons are taken to have one mean free path λ, which isn't calculated. Correlations that make electrons heavier are left out."], "caution": "Some of these results are doubtful; see the notes after them.", "structure": {"cell": {"a": 2.987, "b": 4.218, "c": 8.432}, "sites": [["Ru", "1a", 0, 0, 0], ["Ru", "1c", 0, 0, 0.5], ["Ru", "2r", 0, 0.5, 0.2563], ["Al", "1f", 0.5, 0.5, 0], ["Al", "2s", 0.5, 0, 0.2441], ["Ge", "1h", 0.5, 0.5, 0.5]], "relaxed_in": "r²SCAN", "starting_structure": "a calculated one from the Alexandria database"}, "values": {"plasma_frequency_eV": 6.79, "rms_fermi_velocity_1e5_m_per_s": 5.82, "resistivity_times_mean_free_path_1e-16_ohm_m2": 7.35, "lowest_plasma_frequency_eV": 6.37, "highest_plasma_frequency_eV": 7.06, "resistivity_times_mean_free_path_along_best_axis_1e-16_ohm_m2": 6.71, "resistivity_times_mean_free_path_along_worst_axis_1e-16_ohm_m2": 8.33}, "ground_state": {"method": "r²SCAN", "program": "dft", "energy_above_hull_meV_per_atom": 1, "magnetic_order": "none"}, "notes_on_the_results": {"notes": ["The plasma frequency is 7.06 eV along a, 6.94 along b and 6.37 along c, with a root mean square of 6.79. On their own k-mesh, these sums have 0.69 states per eV and atom at the Fermi level.", "The resistivity times λ is 6.71 × 10⁻¹⁶ Ω m² along a, 7.19 along b and 8.33 along c, with a harmonic mean of 7.35.", "A check of the slopes at some points suggests that the interpolation makes the plasma frequency about 4% too low."]}, "run_times": {"this_property": ["r²SCAN single point with band energies (8 atoms, 420 k-points, bands at 130 k-points): 15 s on 4 vCPUs (AMD EPYC).", "r²SCAN single point with band energies, 22 runs (8 atoms, 420 k-points): from 7 s (bands at 336 k-points) to 20 s (bands at 1,743 k-points) on 16 vCPUs (AMD EPYC), summing to 4.9 min.", "BoltzTraP2, band interpolation and Boltzmann transport, 4 runs (8 atoms, 8 bands): from 11 s (130 irreducible k-points) to 41 s (2,112 irreducible k-points) on 4 vCPUs (AMD EPYC), summing to 81 s.", "BoltzTraP2, band interpolation and Boltzmann transport, 2 runs (8 atoms, 8 bands): 2.3 min (5,760 irreducible k-points) and 19 min (15,686 irreducible k-points) on 32 vCPUs (AMD EPYC).", "Together these used 13 vCPU-hours."]}}